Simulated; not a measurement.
{"formula": "BiRhS2", "space_group": "P3m1", "property": "band gap", "method": {"name": "HSE06, without phonons or spin–orbit coupling, but for the values that name the coupling", "program": "dft", "known_error": "In our tests HSE06 closed several narrow gaps, of up to 0.3 eV, and an optical one of 0.75 eV. A zero can also be false where the real crystal has a lower symmetry."}, "notes": ["The calculation keeps the crystal's symmetry, so it could miss a gap that needs orbitals or charges to order, or atoms to pair."], "values": {"band_gap_eV": 0.0, "band_gap_with_spin_orbit_eV": 0.0}, "structure": {"cell": {"a": 3.509, "c": 7.839}, "sites": [["Bi", "1a", 0, 0, 0], ["Rh", "1b", "1/3", "2/3", 0.4896], ["S", "1a", 0, 0, 0.3393], ["S", "1c", "2/3", "1/3", 0.65]], "relaxed_in": "r²SCAN+rVV10", "starting_structure": "a calculated one from the Alexandria database"}, "ground_state": {"method": "r²SCAN+rVV10", "program": "dft", "energy_above_hull_meV_per_atom": 83, "band_gap_eV": 0.0, "band_gap_with_spin_orbit_eV": 0.0, "magnetic_order": "none"}, "notes_on_the_results": {"notes": ["When HSE06 is made self-consistent with spin–orbit coupling, there is still no gap."]}, "run_times": {"this_property": ["HSE06 single point with band energies (4 atoms, 243 k-points, bands at 3 k-points): 43 s on 16 vCPUs (Intel Xeon).", "HSE06 single point (4 atoms, 243 k-points): 29 s on 16 vCPUs (Intel Xeon).", "r²SCAN+SOC single point with band energies (4 atoms, 450 k-points, with a search for the band edges over many further k-points): 17 s on 16 vCPUs (Intel Xeon).", "HSE06+SOC single point with band energies (4 atoms, 243 k-points, bands at 2 k-points): 2.5 min on 16 vCPUs (Intel Xeon).", "r²SCAN single point, 2 runs (4 atoms): 4 s (144 k-points) and 26 s (3,087 k-points) on 4 vCPUs (Intel Xeon).", "r²SCAN single point with band energies (4 atoms, 605 k-points, bands at 323 k-points): 17 s on 4 vCPUs (Intel Xeon).", "Together these used 67 vCPU-minutes."]}}